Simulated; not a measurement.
{"formula": "TiNiRuIr", "space_group": "Pmmm", "property": "Bader charges", "method": {"name": "r²SCAN, with Bader's analysis of the density", "program": "our DFT code", "known_error": "In our tests on over 100 crystals, our DFT code's and VASP's mean charges of an element differed by 0.01 e in the median, and by about 0.3 e at most, in perchlorates, where our DFT code's match a calculation with all the electrons."}, "notes": ["A Bader charge is not an oxidation state: in a salt it's usually smaller, and in an alloy it also counts how the atoms share the space.", "Our own script averages the atoms' charges, and gives any maximum of the density on a bond between two like atoms of a non-metal or metalloid to those atoms.", "Electrons between the atoms, as in an electride, count as an atom's unless the density has a maximum there.", "The values leave out spin–orbit coupling."], "values": {"mean_charges_e": {"Ti": 1.53, "Ni": -0.15, "Ru": -0.39, "Ir": -0.99}, "mean_basin_volumes_Å3": {"Ti": 8.5, "Ni": 11.3, "Ru": 15.3, "Ir": 17.8}}, "structure": {"cell": {"a": 3.636, "b": 3.789, "c": 3.847}, "sites": [["Ti", "1a", 0, 0, 0], ["Ni", "1g", 0, 0.5, 0.5], ["Ru", "1f", 0.5, 0.5, 0], ["Ir", "1d", 0.5, 0, 0.5]], "relaxed_in": "r²SCAN", "starting_structure": "a calculated one from the Alexandria database"}, "ground_state": {"method": "r²SCAN", "program": "our DFT code", "energy_above_hull_meV_per_atom": 56, "magnetic_order": "none"}, "run_times": {"this_property": ["Our DFT code, r²SCAN single point with Bader charges (4 atoms, 3,744 k-points): 37 s on 4 vCPUs (AMD EPYC)."]}}